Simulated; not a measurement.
{"formula": "Mg6ZnCoO8", "space_group": "P4/mmm", "property": "relaxed structure and formation energy", "method": {"name": "r²SCAN+U (U = 2.3 eV on Co)", "program": "dft", "known_error": "On oxides and halides with a U in our tests, it missed measured formation enthalpies by 0.03 eV per atom and volumes by 1% on average. Its competing phases and elements may have used any of our builds. Put on one zero, their energies agreed within 0.13 meV per atom in nine of ten, but about one magnetic run in fifty ended in another state."}, "notes": ["A learned potential took the relaxation's first steps, and DFT finished it. No distortion of lower symmetry was looked for, except any that an order of spins or orbitals brings, so the crystal may be unstable against one.", "The hull is built from a list of measured and predicted phases of these elements, in the same method. Most of those were relaxed by a learned potential and then loosely by DFT, which in a few left the potential's cell as it was.", "The energies of the metals with a U, and of O₂, F₂ and Cl₂, each have a shift that is fitted to measured formation enthalpies.", "A label such as Mg1 counts that element's sites, in the structure's order.", "The formation energy is relative to hcp Mg, hcp Zn, Co's fitted energy and O₂'s fitted energy.", "In our tests on oxides, the gap in r²SCAN with a U missed measured ones by 0.5 eV on average, and was about as often too wide as too narrow.", "r²SCAN+U can choose the wrong magnetic order, or give one to a crystal that really has none."], "caution": "Some of these results are doubtful; see the notes after them.", "values": {"formation_energy_eV_per_atom": -2.641, "energy_above_hull_meV_per_atom": 14, "band_gap_eV": 3.42, "density_g_per_cm3": 4.39, "volume_Å3_per_atom": 9.4, "magnetic_order": "antiferromagnetic", "kind_of_order_is_decided_in_this_method": true, "net_moment_μB_per_formula_unit": 0.0, "dimensions_of_bonding": 3, "is_polar": false, "nearest_neighbours_Å": {"Mg–O": 2.09, "Co–O": 2.11, "Zn–O": 2.11}, "neighbours": {"Mg1, Mg2 and Mg3": "6 O at 2.09 to 2.11 Å [MgO₆ octahedron]", "Zn": "6 O (4 at 2.11 and 2 at 2.13 Å) [ZnO₆ octahedron]", "Co": "6 O (4 at 2.11 and 2 at 2.13 Å) [CoO₆ octahedron]", "O1": "2 Mg at 2.10 Å, 2 Zn at 2.11 Å and 2 Co at 2.11 Å", "O2": "6 Mg at 2.11 Å", "O3": "5 Mg (1 at 2.09 and 4 at 2.11 Å) and 1 Zn at 2.13 Å", "O4": "5 Mg (1 at 2.09 and 4 at 2.11 Å) and 1 Co at 2.13 Å"}, "shortest_distances_of_other_pairs_Å": {"Mg–Zn": 2.98, "Mg–Co": 2.98, "Mg–Mg": 2.99, "Zn–Co": 2.99}, "lowest_mixture_of_other_formulas": [{"formula": "Mg3CoO4", "space_group": "Pm-3m", "share_of_atoms": 0.5, "formation_energy_eV_per_atom": -2.597, "structure_is_from": "the Materials Project"}, {"formula": "MgO", "space_group": "Fm-3m", "share_of_atoms": 0.375, "formation_energy_eV_per_atom": -3.047, "structure_is_from": "the Materials Project"}, {"formula": "ZnO", "space_group": "P6_3mc", "share_of_atoms": 0.125, "formation_energy_eV_per_atom": -1.71, "structure_is_from": "the Materials Project"}], "energy_above_that_mixture_meV_per_atom": 14}, "structure": {"cell": {"a": 4.223, "c": 8.436}, "sites": [["Mg", "1a", 0, 0, 0], ["Mg", "1c", 0.5, 0.5, 0], ["Mg", "4i", 0, 0.5, 0.2506], ["Zn", "1b", 0, 0, 0.5], ["Co", "1d", 0.5, 0.5, 0.5], ["O", "2e", 0, 0.5, 0.5], ["O", "2f", 0, 0.5, 0], ["O", "2g", 0, 0, 0.2477], ["O", "2h", 0.5, 0.5, 0.2476]], "relaxed_in": "r²SCAN+U (U = 2.3 eV on Co)", "before_relaxation": {"source": "a calculated one from the Alexandria database", "space_group": "P4/mmm", "cell": {"a": 4.261, "c": 8.588}, "sites": [["Mg", "1a", 0, 0, 0], ["Mg", "1c", 0.5, 0.5, 0], ["Mg", "4i", 0, 0.5, 0.2496], ["Zn", "1b", 0, 0, 0.5], ["Co", "1d", 0.5, 0.5, 0.5], ["O", "2e", 0, 0.5, 0.5], ["O", "2f", 0, 0.5, 0], ["O", "2g", 0, 0, 0.2481], ["O", "2h", 0.5, 0.5, 0.2456]]}}, "notes_on_the_results": {"notes": ["Through its 6 O, Mg1 shares edges with 12 Mg, and corners with 4 Mg (Mg–O–Mg 180°) and 2 Zn. Through its 6 O, Mg2 shares edges with 12 Mg, and corners with 4 Mg (Mg–O–Mg 180°) and 2 Co. Through its 6 O, Mg3 shares edges with 8 Mg, 2 Zn and 2 Co, and corners with 6 Mg (Mg–O–Mg 179 to 180°). Through its 6 O, Zn shares edges with 8 Mg and 4 Co, and corners with 2 Mg and 4 Zn (Zn–O–Zn 180°). Through its 6 O, Co shares edges with 8 Mg and 4 Zn, and corners with 2 Mg and 4 Co (Co–O–Co 180°).", "Occupations of the d shells' natural orbitals, out of 1 for each spin, with U = 2.3 eV on Co: Co, majority 1.00 × 4, 0.99 and minority 0.99 × 2, 0.14, 0.13, 0.04.", "The electrons with a U may settle in several states, and this is the lowest that a search found in this cell. The orbitals with a U have less symmetry than the starting structure, and the atoms were free to follow.", "Whether the band gap is direct is left open, since the calculated cell, of 32 atoms, is nearly 16 copies of a smaller one, whose bands it folds together."]}, "run_times": {"relaxation_and_ground_state": ["The learned potential PET-OMat, first guess at the structure, which DFT may not use (16 atoms): 11 s on 4 vCPUs (AMD EPYC).", "r²SCAN+U single point (16 atoms, 64 k-points, spin-polarised): 23 s on 4 vCPUs (AMD EPYC).", "r²SCAN+U search for the lowest filling of the orbitals, 2 runs (spin-polarised, light settings): 16 s (32 atoms, 8 k-points) and 2.2 min (16 atoms, 18 k-points) on 4 vCPUs (AMD EPYC).", "r²SCAN+U single point, 7 runs: from 10 s (16 atoms, 64 k-points, light settings) to 26 s (16 atoms, 64 k-points, spin-polarised) on 4 vCPUs (AMD EPYC), summing to 2.0 min.", "r²SCAN+U single point, 5 runs (32 atoms, spin-polarised, light settings): from 9 s (36 k-points) to 12 s (32 k-points) on 16 vCPUs (AMD EPYC), summing to 54 s.", "r²SCAN+U relaxation (16 atoms, 64 k-points, spin-polarised, 5 steps): 31 s on 4 vCPUs (AMD EPYC).", "r²SCAN+U relaxation, 3 runs (spin-polarised): from 10 s (16 atoms, 64 k-points, 3 steps) to 33 s (32 atoms, 140 k-points, 4 steps) on 16 vCPUs (AMD EPYC), summing to 63 s.", "r²SCAN+U single point with band energies, 2 runs (32 atoms, 140 k-points, spin-polarised): 20 s (bands at 20 k-points) and 33 s (bands at 97 k-points) on 16 vCPUs (AMD EPYC).", "Together these used 68 vCPU-minutes."]}}